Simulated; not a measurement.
{"formula": "Cu2HgSiSe4", "space_group": "Pmn2_1", "property": "point defect", "of": {"defect": "Hg vacancy"}, "method": {"name": "HSE06 supercell at one k-point, with the atoms held where r²SCAN left them after a search in PBEsol, and corrected for its size", "program": "VASP 6.6.1, with our DFT code for the band gap and the permittivities, our DFT code for the step to the valence-band top, and pydefect 0.10.1 for the correction", "known_error": "This sort of defect wasn't checked systematically, but donors' levels deeper than 0.1 eV were 0.3 eV from measured ones on average, and anion vacancies' 0.5 eV. Any check of this hybrid's levels against measurement, here or in the notes, used r²SCAN's step from the supercell's highest filled level to the valence-band top. None was repeated with the hybrid's own step, which is used here. That step is calculated in our DFT code, and is taken to be the same in VASP."}, "notes": ["Charges from +2 to −2 were calculated, in a supercell of 48 atoms whose images lie 9.5 Å apart. There, at one mean-value k-point, away from Γ, VASP relaxed 19 defect structures with PBEsol, and then, with r²SCAN, the best at each charge that the defect held. A relaxation stops, often at its first step in the second functional, once it is predicted to gain under 4 meV more in the first or 8 meV in the second, and that gain is counted. One that runs out of steps may have up to 50 meV left. The size correction (after Kumagai and Oba) uses a static permittivity of 11.8 to 17.4 by axis, from our DFT code's perturbation theory with r²SCAN. That functional gives this crystal a direct gap of only 0.30 eV, so the permittivity is a rough one, from a coarse k-mesh that avoids the points of high symmetry.", "At a charge of 0 or above, the vacancy's holes can bond the anions around it in many ways. So further starting structures brought those anions together, or moved one towards the empty site. The most promising new structures, if any, were also relaxed in r²SCAN, and count where it finds them clearly lower. A still lower one isn't ruled out.", "The remaining notes are on the crystal's structure and ground state.", "r²SCAN puts Cu's and Ag's filled d levels too high, so such a compound's gap is typically 0.6 to 1.1 eV too narrow, and can close."], "caution": "Some of these results are doubtful; see the notes after them.", "values": {"host_band_gap_eV": 1.05, "stable_charges": [0, -1, -2], "further_charges_may_be_stable": true, "transition_levels": [{"charges": "0/-1", "above_valence_band_eV": null, "below_conduction_band_eV": null}, {"charges": "-1/-2", "above_valence_band_eV": null, "below_conduction_band_eV": null}]}, "structure": {"cell": {"a": 8.035, "b": 6.81, "c": 6.589}, "sites": [["Cu", "4b", 0.2517, 0.1738, 0], ["Hg", "2a", 0, 0.6493, 0.002], ["Si", "2a", 0, 0.3214, 0.4939], ["Se", "2a", 0, 0.2886, 0.8426], ["Se", "2a", 0, 0.6492, 0.4066], ["Se", "4b", 0.2268, 0.1574, 0.3642]], "relaxed_in": "r²SCAN", "starting_structure": "a calculated one from the Materials Project"}, "ground_state": {"method": "r²SCAN", "program": "our DFT code", "energy_above_hull_meV_per_atom": 0, "magnetic_order": "none"}, "notes_on_the_results": {"notes": ["VASP then ran HSE06 on two of the defect's structures and on the perfect cell, with the atoms held. Those are the states that were stable in r²SCAN or might become so, and the hybrid hasn't tested any other charge. The valence-band top is the perfect cell's highest level, moved by HSE06's own step from its k-point to the true top, and the gap of 1.0 eV is HSE06's by our DFT code. These values leave out spin–orbit coupling, which narrows the ground state's gap by 0.02 eV. The step from the perfect cell's highest filled level to the valence-band top is 0.25 eV, by two HSE06 runs in our DFT code on r²SCAN's structures: the perfect supercell at its one k-point, and the crystal's own cell on a k-mesh. Having only one k-point shifts that level, usually downwards through the exact exchange, and counting the step from it cancels that error.", "A carrier that is widely spread in r²SCAN isn't shown to be localised in the hybrid. In so small a cell its exchange with itself and the size correction then make its level too deep, so that isn't settled. In our tests such acceptors came out 0.15 to 0.35 eV deeper than measured.", "As the Fermi level rises through the gap, the defect's charge goes from 0 to −1, then −2. (0/−1) isn't settled: at a charge of 0, a further hole may well be held like the one before it, but this method can't show by how much. It isn't known whether the defect can turn positive.", "At a charge of −2, its 4 nearest Se (at first 2.67 to 2.72 Å away) move about 0.2 Å inwards. At a charge of −1, with one unpaired electron, its 4 nearest Se (at first 2.67 to 2.72 Å away) move about 0.2 Å inwards.", "The study in r²SCAN has these doubts, which the hybrid hasn't tested. With the Fermi level at the valence-band top, Cu on Hg's site and a distant vacancy of Cu together cost 0.9 eV less, so there this vacancy may turn into such a pair.", "Separate calculations, on this crystal or similar ones, suggest that, at a charge of 0 or −1, the vacancy may have a lower structure than this search found, in which an atom of another element has left its own site for the empty one. So the values that this is estimated to change most aren't given, and others may be off by some tenths of an eV. The other values and notes are for the structures that were found, which may persist behind a barrier that wasn't calculated."]}, "run_times": {"this_property": ["Our DFT code, HSE06 single point with band energies (16 atoms, 54 k-points, bands at 1 k-point): 3.5 min on 16 vCPUs (AMD EPYC).", "Our DFT code, r²SCAN single point with band energies (16 atoms, 54 k-points, bands at 4 k-points): 27 s on 4 vCPUs (AMD EPYC).", "Our DFT code, r²SCAN DFPT permittivity and Born charges with their ground state (16 atoms, 36 k-points): 6.0 min on 16 vCPUs (AMD EPYC).", "Our DFT code, r²SCAN DFPT Γ-point phonons with their ground state (16 atoms, 36 k-points): 62 min on 16 vCPUs (AMD EPYC).", "pydefect, finite-size charge corrections, 15 runs: 2 to 3 s each on 4 vCPUs, summing to 31 s.", "Our DFT code, HSE06 single point of the perfect supercell for the step to the valence-band top (48 atoms, 1 k-point): 20 s on 16 vCPUs (Intel Xeon).", "Our DFT code, HSE06 single point with band edges for the step to the valence-band top (16 atoms, 48 k-points): 28 s on 16 vCPUs (Intel Xeon).", "Its runs, timed or not, include those on the perfect crystal, and the semilocal search for the defect's structures."]}}